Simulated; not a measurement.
{"formula": "Ba2MnTiO6", "space_group": "Fm-3m", "property": "magnetocrystalline anisotropy and orbital moments", "method": {"name": "r²SCAN with spin–orbit coupling, in the projected form, by second variation", "program": "dft", "known_error": "On insulators with first-row d³ or high-spin d⁵ ions in our tests, it missed the measured anisotropy by up to 0.35 meV per magnetic atom. On eight of those in the DFT code, second variation missed by up to 0.13 meV, which was half of that crystal's measured value, and gave the wrong sign for one with a tiny anisotropy. r²SCAN has no unique form for spins that can tilt. On 60 random magnets with small cells, in the DFT code but with older PAW data and coarser k-meshes, the spin–orbit part in its multicollinear form, which we trust less, differed from the projected form's by a median of 21%, and had the other sign for 6. In the projected form, second variation came within 10% of self-consistent runs for 56 of the 58 of those that had both."}, "notes": ["In the calculated order, spins are opposed in half of the Mn–Mn pairs at 5.59 Å and in all at 7.90 Å. The real crystal's pattern can be another.", "Spin–orbit coupling is added to the collinear state by second variation. In r²SCAN the spin moments within atomic spheres are Mn ±2.50 μB. This calculation leaves out the U, so its moments and gap differ from the ground state's. Without spin–orbit coupling, and on a rough k-mesh, the gap is about 1.9 eV.", "The anisotropy is for 0 K, and includes the dipolar energy. We haven't tested the orbital moments against measurements.", "The remaining notes are on the crystal's structure and ground state.", "In our tests on oxides, the gap in r²SCAN with a U missed measured ones by 0.5 eV on average, and was about as often too wide as too narrow.", "r²SCAN+U can choose the wrong magnetic order, or give one to a crystal that really has none."], "caution": "Some of these results are doubtful; see the notes after them.", "structure": {"cell": {"a": 7.899}, "sites": [["Ba", "8c", 0.25, 0.25, 0.25], ["Mn", "4a", 0, 0, 0], ["Ti", "4b", 0.5, 0.5, 0.5], ["O", "24e", 0.2471, 0, 0]], "relaxed_in": "r²SCAN+U (U = 1.7 eV on Mn and 1.4 eV on Ti)", "starting_structure": "a calculated one from the Alexandria database"}, "values": {"anisotropy_constant_MJ_per_m3": -0.031, "anisotropy_energy_meV_per_magnetic_atom": -0.024, "easy_plane_at_right_angles_to": "[1 1 −1]", "direction_is_clear_of_the_known_error": false, "orbital_moments_μB": {"spins along [1 1 −1]": {"Mn": -0.013}, "spins along [1 −1 0]": {"Mn": -0.014}}}, "ground_state": {"method": "r²SCAN+U", "program": "dft", "energy_above_hull_meV_per_atom": 64, "magnetic_order": "antiferromagnetic"}, "notes_on_the_results": {"notes": ["The spins come out lying in the plane at right angles to [1 1 −1]. Along [1 1 −1] they cost 0.0237 meV per magnetic atom more, so K = −0.0309 MJ/m³. K is less than semilocal functionals usually miss by in an insulator, so which direction is easier isn't settled. The order has less symmetry than the crystal, and this is for the domain whose spins are reversed by the shortest step along [110] and kept by that along [011].", "In meV per magnetic atom, the energy along [1 −1 0] less that along [1 1 −1] is made of −0.0032 from spin–orbit coupling in second variation and −0.0206 from the dipolar fields between the atoms (without a sample's shape). Half the change in each element's spin–orbit energy is Ba −0.0004, Mn −0.0028, Ti +0.0004, O −0.0002. That splits what two elements cause together equally between them, and would add up to the first part if second order were exact.", "Orbital moments are means over a site's atoms, projected on orthogonalised (Löwdin) atomic orbitals, in second variation, and positive where parallel to the atom's spin.", "The dipolar part is summed over the spin density of the run without spin–orbit coupling. It leaves out each atom's field on itself, taking an atom to be all the points that lie nearest to it. With touching spheres as the atoms, it would be −0.0205 meV per magnetic atom, in place of −0.0206.", "In its projected form, r²SCAN sees the spin density only along the direction that is being tested, so a tilt of the spins away from that direction has no exchange field.", "The finest k-mesh has 256 points, with a smearing of 0.05 eV. The directions are compared by their free energies at that smearing. The PAW data and the cutoff, of 594 eV, are the defaults of the DFT code.", "The remaining notes are on the crystal's structure and ground state.", "The crystal lies 64 meV per atom above another structure of this formula, one from our own calculations in space group R3m.", "In rougher runs, whose k-points may differ, another magnetic order lies only 1.7 meV per Mn above the one that is given, and has a gap in r²SCAN+U that is about 0.5 eV narrower."]}, "run_times": {"this_property": ["r²SCAN single point (20 atoms, 32 k-points, spin-polarised): 13 s on 4 vCPUs (Intel Xeon).", "NumPy and SciPy, dipolar sum over the spin density: 18 s on 4 vCPUs (Intel Xeon).", "r²SCAN single point with force-theorem magnetic anisotropy, continued from the converged state, 2 runs (20 atoms, 32 k-points, spin-polarised): 42 s and 1.8 min (256-point k-mesh for the non-self-consistent bands) on 4 vCPUs (Intel Xeon).", "Together these used 12 vCPU-minutes."]}}